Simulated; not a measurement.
{"formula": "La7Ru3", "space_group": "Pnma", "property": "Bader charges", "method": {"name": "r²SCAN, with Bader's analysis of the density", "program": "our DFT code", "known_error": "In our tests on over 100 crystals, our DFT code's and VASP's mean charges of an element differed by 0.01 e in the median, and by about 0.3 e at most, in perchlorates, where our DFT code's match a calculation with all the electrons."}, "notes": ["Sites are numbered by element in the order of the structure's list, and are given only where an element's atoms differ by 0.05 e or more.", "A Bader charge is not an oxidation state: in a salt it's usually smaller, and in an alloy it also counts how the atoms share the space.", "Our own script averages the atoms' charges, and gives any maximum of the density on a bond between two like atoms of a non-metal or metalloid to those atoms.", "Electrons between the atoms, as in an electride, count as an atom's unless the density has a maximum there."], "caution": "The crystal's structure or ground state is in some doubt; see the notes after the results.", "values": {"mean_charges_e": {"La": 0.86, "Ru": -2.01}, "charges_of_unlike_sites_e": {"La1": 0.88, "La2": 0.84, "La3": 0.75, "La4": 0.98}, "mean_basin_volumes_Å3": {"La": 28.7, "Ru": 32.5}}, "structure": {"cell": {"a": 7.28, "b": 23.888, "c": 6.854}, "sites": [["La", "4c", 0.1624, 0.25, 0.1318], ["La", "8d", 0.0835, 0.6138, 0.6398], ["La", "8d", 0.1703, 0.5239, 0.1783], ["La", "8d", 0.2133, 0.6747, 0.1803], ["Ru", "4c", -0.0232, 0.25, 0.525], ["Ru", "8d", 0.1054, 0.0958, 0.9772]], "relaxed_in": "r²SCAN", "starting_structure": "a calculated one from the Materials Project"}, "ground_state": {"method": "r²SCAN", "program": "our DFT code", "energy_above_hull_meV_per_atom": 3, "magnetic_order": "none"}, "notes_on_the_results": {"notes": ["The remaining notes are on the crystal's structure and ground state.", "Learned potentials relaxed some other structures of this formula and put them higher, and DFT didn't calculate them, so one may still be lower."]}, "run_times": {"this_property": ["Our DFT code, r²SCAN single point with Bader charges (40 atoms, 100 k-points): 1.7 min on 16 vCPUs (AMD EPYC)."]}}